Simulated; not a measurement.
{"formula": "Mg8Ir2In", "space_group": "Cm", "property": "electric field gradients and quadrupole couplings", "method": {"name": "r²SCAN", "program": "dft", "known_error": "These runs use's own PAW data, which differ from the ground state's."}, "notes": ["The gradients are for atoms at rest. Vzz is the tensor's principal value of largest size. A coupling is the size of eQVzz/h, for the isotope's tabulated quadrupole moment Q (Stone, IAEA, INDC(NDS)-0833, 2021). A site's number counts its element's sites in the structure's order.", "Spin–orbit coupling is left out, which can move the gradients at and beside Ir and In. In our tests it moved some heavy elements' by next to nothing, and Bi's in Bi₂Se₃ by over half."], "caution": "Some of these results are doubtful; see the notes after them.", "structure": {"cell": {"a": 7.773, "b": 14.199, "c": 4.683, "beta": 124.63}, "sites": [["Mg", "2a", 0, 0, 0], ["Mg", "2a", 0.2619, 0, 0.7058], ["Mg", "4b", 0.1006, 0.3808, 0.6591], ["Mg", "4b", 0.3971, 0.2007, 0.973], ["Mg", "4b", 0.443, 0.3242, 0.5164], ["Ir", "4b", 0.1912, 0.1638, 0.2755], ["In", "2a", 0.7057, 0, 0.2495]], "relaxed_in": "r²SCAN", "starting_structure": "a calculated one from the Alexandria database"}, "values": {"sites": {"Mg1": {"Vzz_1e21_V_per_m2": 1.69, "asymmetry": 0.95, "isotope": "25Mg", "quadrupole_coupling_size_MHz": 8.14, "highest_NQR_line_MHz": 2.17}, "Mg2": {"Vzz_1e21_V_per_m2": -1.38, "asymmetry": 0.67, "isotope": "25Mg", "quadrupole_coupling_size_MHz": 6.62, "highest_NQR_line_MHz": 1.85}, "Mg3": {"Vzz_1e21_V_per_m2": -1.85, "asymmetry": 0.74, "isotope": "25Mg", "quadrupole_coupling_size_MHz": 8.9, "highest_NQR_line_MHz": 2.46}, "Mg4": {"Vzz_1e21_V_per_m2": 2.21, "asymmetry": 0.19, "isotope": "25Mg", "quadrupole_coupling_size_MHz": 10.6, "highest_NQR_line_MHz": 3.16}, "Mg5": {"Vzz_1e21_V_per_m2": 0.94, "asymmetry": 0.43, "isotope": "25Mg", "quadrupole_coupling_size_MHz": 4.54, "highest_NQR_line_MHz": 1.32}, "Ir": {"Vzz_1e21_V_per_m2": 4.99, "asymmetry": 0.61, "Vzz_axis": "at 64° to its shortest bond (to Mg)", "isotope": "191Ir", "quadrupole_coupling_size_MHz": 98.5, "highest_NQR_line_MHz": 52.2}, "In": {"Vzz_1e21_V_per_m2": -10.1, "asymmetry": 0.82, "isotope": "115In", "quadrupole_coupling_size_MHz": 188, "highest_NQR_line_MHz": 29.6}}}, "ground_state": {"method": "r²SCAN", "program": "dft", "energy_above_hull_meV_per_atom": 84, "magnetic_order": "none"}, "notes_on_the_results": {"notes": ["At Ir, a coarser mesh of k-points changes the gradient by 10%.", "By Löwdin's projections in the DFT code, Ir's d orbitals hold 8.85 electrons, and dxy + dx²−y² − (dxz + dyz)/2 − dz² is −0.01, with z along the axis of Vzz. These counts move charge from anions to cations, so they compare only between sites with like neighbours, and to about 0.03 electron. A positive imbalance makes Vzz more positive, but uneven p orbitals, which aren't counted, often outweigh it.", "The gradient at Ir is less sure than the known error says.", "At Mg1, Mg2, Mg3, Mg4, Mg5 and In, a coarser mesh of k-points may change the gradient by up to a quarter, or by 0.04 × 10²¹ V/m² where it is small.", "Where the asymmetry is near 1, Vzz's sign and axis say little."]}, "run_times": {"this_property": ["r²SCAN single point with electric field gradients (11 atoms, 960 k-points): 2.2 min on 4 vCPUs (Intel Xeon).", "r²SCAN single point with electric field gradients on a coarser k-mesh as a check (11 atoms, 468 k-points): 2.0 min on 4 vCPUs (Intel Xeon).", "r²SCAN single point (11 atoms, 468 k-points): 25 s on 16 vCPUs (AMD EPYC).", "Together these used 24 vCPU-minutes."]}}